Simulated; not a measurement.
{"material": "amorphous SiO₂/largely crystalline HfO₂ with an oxide layer of 75% Tl and 25% Al", "family": "dipole layers between amorphous silica and largely crystalline hafnia", "design": {"dopant": "Al", "codopant": "Tl", "share": 75}, "added_cations_1e14_per_cm2": {"Al": 1.81, "Tl": 5.44}, "method": "Learned potentials made this structure. NEP89 quenched the two films, and PET-MAD relaxed them, and then, with every mass set to 25 u, melted the middle of the stack at 5000 K, held it at 3200 K for 4.5 ps, cooled it to 1400 K in 9 ps and then to 100 K, and relaxed it. r²SCAN at 500 eV (PAW, Γ point, dipole correction) then relaxed it for up to 12 steps, towards 0.12 eV/Å. Atoms tagged 0 stayed where the potentials put them, and those tagged 2 moved as one body. The undoped stacks' and crystalline oxides' values were calculated beforehand in the DFT code, with the same PAW files. A threshold shift is the vacuum step of a blank, which is the same stack with a layer of HfO₂, less this stack's.", "check_against_measurements": "This method missed its check: for six elements, differences between mean shifts were 0.32 V off, where 0.25 was allowed and predicting no change gives 0.44. That supports a large change's direction, and not its size. The other quantities are unchecked. Measured with Al alone, in other stacks: +40 mV for each 10¹⁴/cm² (Suarez-Segovia et al., IEEE Electron Device Letters), and +0.12 V for 0.56 nm of its oxide (Zheng et al., IEEE Transactions on Electron Devices, 2022). No measured shift was compared for Tl.", "limits": "There is no silicon channel, gate metal or fixed charge, and the layer was put at the interface by hand. The potentials have no explicit long-range electrostatics. PET-MAD's energies favour large dipoles more than r²SCAN's do, so it probably exaggerates differences between layers. The slab's free faces can set its gap. The melt's height is fixed by an assumed volume for each oxide, which the added thickness mostly repeats.", "note": "This is one small glass. Its step scatters from glass to glass by 0.6 to 1.2 V, depending on the layer, so only the mean of many is a prediction. A state's shares are as the DFT code divides it among the atoms, and another division would give other shares.", "zero_of_the_shifts": "The blank only adds HfO₂ to HfO₂, which should shift nothing, yet its vacuum step lies 0.26 ± 0.05 V from that of the stack with no layer, for an unknown cause. So the zero of these shifts is unsure by about that much, and those from the blank were mostly more negative than the measured ones.", "threshold_shift_of_all_cells_V": {"mean": -1.077, "standard_error": 0.091, "cells": 123, "mean_from_the_stack_with_no_layer": -0.815}, "r2SCAN": {"vacuum_step_hafnia_less_silica_eV": -0.69, "slab_gap_eV": 3.302, "highest_filled_state_shares": {"O": 0.72, "Si": 0.0, "Hf": 0.02, "Al": 0.0, "Tl": 0.25}, "lowest_empty_state_shares": {"O": 0.27, "Si": 0.0, "Hf": 0.05, "Al": 0.01, "Tl": 0.67}, "threshold_shift_V": -0.662, "largest_force_left_eV_per_angstrom": 0.365, "dopants": {"Al": {"effective_coordination_number": 3.98, "oxygen_bond_angstrom": 1.755, "share_of_its_oxygens_on_Si": 0.14, "share_of_its_oxygens_on_Hf": 0.71}, "Tl": {"effective_coordination_number": 2.63, "oxygen_bond_angstrom": 2.519, "share_of_its_oxygens_on_Si": 0.12, "share_of_its_oxygens_on_Hf": 0.81}}, "Si_O_Si_bridges": 47, "oxygens_on_one_Si": 2, "O_O_bonds": 0}, "structure_from_the_learned_potentials": {"cell_angstrom": [10.5, 10.5, 29.0], "elements": "O O O O Si O O Si O Si O Si O O O O O Si Si O O Si Si Si O Si O O O Si O O O Si Si O O O Si O Si O O Si O Si O O Si O O O O O Si O O O O O O Si O Si Si O O O Si O O Si O O Hf O O O O O Hf O Hf Hf O O O Hf Hf O Hf Hf O O Hf Hf O O O O O O O O O Hf O O Hf Hf O O O O O O O Hf O O O Hf Hf Hf O Hf Hf O O O Hf O O O Hf O O O Hf O Hf O Hf O Al Tl O O Tl O Tl O O Al Tl Tl O Tl", "tags": "11101010110011101010101001111111010100000111000000000001100111001111000111221212221211212222211111112212122121221211212111211122221221122111212211111111111111", "positions_angstrom": [[2.631, 5.676, 11.515], [7.765, 8.385, 9.683], [9.876, 2.348, 12.11], [5.884, 2.443, 5.574], [0.861, 1.781, 11.66], [0.564, 1.267, 5.489], [7.319, 1.905, 11.984], [8.22, 1.629, 8.374], [8.751, 6.049, 9.524], [3.852, 5.205, 10.489], [4.979, 0.571, 7.339], [3.121, 4.092, 7.757], [6.75, 9.696, 11.79], [0.561, 9.326, 9.803], [1.149, 7.968, 11.989], [8.508, 2.124, 5.334], [9.29, 9.261, 11.756], [9.2, 8.319, 5.951], [1.506, 8.239, 9.059], [8.0, 7.351, 5.345], [5.69, 1.245, 9.707], [5.835, 0.018, 8.592], [7.88, 8.606, 11.286], [1.862, 1.843, 8.851], [3.276, 1.653, 5.705], [4.386, 7.781, 9.147], [8.57, 2.195, 9.815], [3.15, 4.963, 9.081], [10.354, 5.724, 11.67], [1.22, 6.494, 11.238], [8.188, 4.321, 11.465], [1.083, 6.778, 9.644], [7.012, 6.582, 7.622], [8.802, 5.783, 11.132], [3.934, 6.487, 6.244], [3.012, 8.487, 9.617], [9.583, 1.3, 7.571], [5.411, 6.386, 5.549], [4.66, 1.943, 6.524], [0.157, 7.94, 5.302], [6.974, 6.236, 6.021], [0.932, 0.172, 12.086], [3.221, 1.796, 9.744], [8.517, 2.723, 11.324], [1.915, 0.639, 7.759], [9.534, 1.0, 5.967], [1.792, 3.168, 7.889], [2.84, 7.321, 5.384], [8.152, 7.243, 8.582], [7.395, 0.229, 8.186], [2.162, 9.77, 5.498], [4.149, 7.168, 7.685], [7.429, 4.682, 5.702], [3.195, 5.057, 6.469], [1.643, 8.293, 5.881], [4.817, 1.299, 11.995], [4.781, 6.561, 10.209], [9.048, 9.944, 5.7], [7.467, 2.858, 7.616], [7.972, 7.038, 11.857], [4.613, 3.764, 10.858], [6.325, 0.703, 12.398], [4.41, 3.12, 7.613], [1.981, 0.748, 6.114], [4.561, 2.085, 10.562], [0.751, 1.807, 10.008], [5.412, 9.037, 9.038], [2.013, 2.59, 12.337], [7.337, 3.072, 6.008], [9.196, 7.953, 7.554], [1.437, 8.235, 7.478], [0.382, 9.321, 11.424], [5.087, 9.659, 15.538], [0.38, 8.406, 20.046], [2.148, 0.384, 23.27], [0.395, 6.783, 23.694], [4.239, 1.742, 15.923], [2.151, 9.631, 21.686], [5.795, 5.89, 17.908], [5.648, 9.638, 21.683], [9.147, 0.385, 23.268], [5.648, 7.111, 21.883], [9.157, 9.797, 19.521], [5.648, 0.388, 23.267], [9.19, 3.135, 18.088], [0.388, 5.696, 19.891], [5.648, 1.861, 21.877], [7.491, 1.915, 18.309], [7.399, 8.225, 22.166], [7.398, 4.342, 23.639], [5.648, 5.637, 23.271], [0.399, 2.97, 22.168], [3.899, 4.342, 23.643], [0.382, 3.168, 20.076], [7.474, 7.134, 18.263], [0.424, 1.805, 18.575], [3.786, 5.704, 19.49], [5.032, 0.797, 18.591], [4.244, 7.203, 15.886], [1.862, 3.184, 17.97], [0.398, 4.34, 23.64], [9.148, 7.106, 21.874], [0.397, 0.386, 19.959], [7.401, 6.785, 23.693], [7.46, 8.412, 19.989], [7.399, 2.975, 22.166], [2.148, 7.103, 21.88], [9.192, 5.91, 17.922], [3.897, 8.223, 22.17], [9.116, 4.568, 19.554], [7.398, 9.593, 23.641], [0.396, 9.59, 23.637], [7.418, 3.212, 20.042], [2.148, 1.854, 21.879], [2.284, 0.766, 18.243], [5.905, 8.549, 17.942], [3.896, 6.783, 23.698], [5.659, 4.574, 19.539], [9.149, 1.856, 21.879], [1.73, 5.795, 17.72], [3.834, 3.205, 19.91], [2.099, 4.53, 19.563], [3.897, 2.974, 22.168], [3.758, 6.129, 17.433], [9.208, 8.415, 18.005], [2.093, 9.654, 19.474], [2.148, 5.634, 23.272], [5.647, 4.389, 21.685], [3.897, 1.534, 23.694], [3.899, 9.592, 23.643], [3.87, 2.292, 17.802], [7.397, 1.535, 23.692], [9.146, 9.634, 21.683], [7.208, 7.384, 16.09], [5.693, 9.728, 19.534], [9.149, 4.383, 21.682], [0.398, 1.532, 23.698], [1.856, 8.421, 17.925], [0.329, 7.13, 18.447], [3.886, 8.854, 20.012], [9.148, 5.636, 23.266], [7.446, 0.429, 19.662], [0.399, 8.22, 22.165], [2.15, 4.382, 21.687], [5.646, 8.203, 16.2], [8.94, 1.092, 14.99], [3.816, 4.319, 16.767], [5.842, 3.208, 18.041], [1.068, 4.289, 15.908], [9.351, 0.661, 17.942], [2.642, 9.49, 15.459], [7.058, 1.32, 16.451], [7.416, 5.711, 19.779], [5.65, 0.77, 15.542], [9.157, 8.016, 15.137], [3.647, 3.355, 13.733], [6.453, 0.724, 13.976], [6.187, 4.449, 15.719]]}, "structure_after_r2SCAN": {"cell_angstrom": [10.5, 10.5, 29.0], "elements": "O O O O Si O O Si O Si O Si O O O O O Si Si O O Si Si Si O Si O O O Si O O O Si Si O O O Si O Si O O Si O Si O O Si O O O O O Si O O O O O O Si O Si Si O O O Si O O Si O O Hf O O O O O Hf O Hf Hf O O O Hf Hf O Hf Hf O O Hf Hf O O O O O O O O O Hf O O Hf Hf O O O O O O O Hf O O O Hf Hf Hf O Hf Hf O O O Hf O O O Hf O O O Hf O Hf O Hf O Al Tl O O Tl O Tl O O Al Tl Tl O Tl", "tags": "11101010110011101010101001111111010100000111000000000001100111001111000111221212221211212222211111112212122121221211212111211122221221122111212211111111111111", "positions_angstrom": [[2.611, 5.645, 11.508], [7.751, 8.362, 9.685], [9.851, 2.276, 12.106], [5.884, 2.443, 5.574], [0.824, 1.729, 11.633], [0.564, 1.267, 5.489], [7.313, 1.768, 12.186], [8.22, 1.629, 8.374], [8.733, 6.016, 9.5], [3.845, 5.194, 10.496], [4.979, 0.571, 7.339], [3.121, 4.092, 7.757], [6.718, 9.616, 11.78], [0.522, 9.274, 9.798], [1.118, 7.91, 11.97], [8.508, 2.124, 5.334], [9.266, 9.192, 11.761], [9.2, 8.319, 5.951], [1.492, 8.21, 9.061], [8.0, 7.351, 5.345], [5.69, 1.256, 9.687], [5.835, 0.018, 8.592], [7.859, 8.535, 11.298], [1.862, 1.843, 8.851], [3.276, 1.653, 5.705], [4.375, 7.778, 9.154], [8.47, 2.092, 9.875], [3.16, 4.951, 9.083], [10.328, 5.65, 11.622], [1.19, 6.442, 11.217], [8.152, 4.23, 11.441], [1.084, 6.736, 9.619], [7.012, 6.582, 7.622], [8.767, 5.7, 11.104], [3.934, 6.487, 6.244], [2.996, 8.472, 9.621], [9.583, 1.3, 7.571], [5.411, 6.386, 5.549], [4.66, 1.943, 6.524], [0.157, 7.94, 5.302], [6.974, 6.236, 6.021], [0.92, 0.125, 12.054], [3.219, 1.798, 9.735], [8.447, 2.61, 11.399], [1.915, 0.639, 7.759], [9.534, 1.0, 5.967], [1.792, 3.168, 7.889], [2.84, 7.321, 5.384], [8.152, 7.243, 8.582], [7.395, 0.229, 8.186], [2.162, 9.77, 5.498], [4.149, 7.168, 7.685], [7.429, 4.682, 5.702], [3.195, 5.057, 6.469], [1.643, 8.293, 5.881], [4.802, 1.252, 11.961], [4.769, 6.554, 10.211], [9.048, 9.944, 5.7], [7.467, 2.858, 7.616], [7.938, 6.954, 11.826], [4.611, 3.748, 10.864], [6.249, 0.567, 12.48], [4.41, 3.12, 7.613], [1.981, 0.748, 6.114], [4.563, 2.07, 10.548], [0.728, 1.776, 9.979], [5.395, 9.041, 9.034], [1.997, 2.558, 12.256], [7.337, 3.072, 6.008], [9.196, 7.953, 7.554], [1.437, 8.235, 7.478], [0.35, 9.268, 11.422], [5.523, 8.403, 15.408], [0.284, 6.93, 20.25], [2.048, -1.095, 23.492], [0.295, 5.304, 23.917], [4.165, 0.273, 16.227], [2.051, 8.152, 21.908], [5.565, 4.672, 18.254], [5.549, 8.159, 21.905], [9.047, -1.094, 23.49], [5.548, 5.632, 22.106], [9.089, 8.335, 19.726], [5.548, -1.091, 23.489], [9.067, 1.634, 18.323], [0.254, 4.211, 20.156], [5.548, 0.382, 22.099], [7.281, 0.478, 18.575], [7.299, 6.746, 22.388], [7.299, 2.864, 23.862], [5.548, 4.158, 23.493], [0.3, 1.492, 22.39], [3.799, 2.863, 23.865], [0.294, 1.679, 20.276], [7.357, 5.702, 18.469], [0.348, 0.315, 18.79], [3.604, 4.294, 19.78], [5.119, -0.522, 18.874], [4.104, 6.171, 16.278], [1.837, 1.648, 18.182], [0.298, 2.862, 23.862], [9.049, 5.627, 22.096], [0.322, -1.094, 20.163], [7.301, 5.306, 23.915], [7.351, 6.955, 20.203], [7.299, 1.496, 22.388], [2.048, 5.624, 22.102], [9.045, 4.441, 18.196], [3.797, 6.744, 22.392], [8.974, 3.079, 19.778], [7.298, 8.114, 23.863], [0.297, 8.111, 23.859], [7.29, 1.75, 20.265], [2.048, 0.375, 22.101], [2.282, -0.784, 18.511], [5.95, 7.344, 18.094], [3.796, 5.304, 23.92], [5.485, 3.224, 19.782], [9.049, 0.378, 22.101], [1.57, 4.246, 17.992], [3.739, 1.77, 20.135], [1.98, 3.045, 19.77], [3.798, 1.495, 22.39], [3.54, 4.998, 17.781], [9.149, 6.956, 18.205], [2.023, 8.119, 19.711], [2.048, 4.155, 23.494], [5.548, 2.91, 21.907], [3.798, 0.055, 23.916], [3.8, 8.113, 23.866], [3.829, 0.837, 18.077], [7.297, 0.056, 23.914], [9.046, 8.155, 21.905], [7.118, 5.977, 16.331], [5.664, 8.315, 19.786], [9.049, 2.904, 21.904], [0.298, 0.053, 23.92], [1.939, 6.729, 18.238], [0.208, 5.586, 18.702], [3.846, 7.414, 20.205], [9.048, 4.158, 23.488], [7.413, -1.016, 19.914], [0.299, 6.741, 22.388], [2.05, 2.904, 21.909], [5.657, 6.982, 16.37], [9.042, 0.467, 15.54], [3.692, 3.184, 16.962], [5.706, 1.894, 18.261], [1.482, 2.793, 16.021], [9.297, -0.836, 18.117], [2.818, 8.384, 15.74], [7.016, 0.047, 16.621], [7.284, 4.249, 19.988], [5.668, -0.386, 15.563], [8.842, 7.386, 15.633], [3.691, 3.093, 13.647], [6.096, 0.359, 14.031], [6.089, 3.199, 16.024]]}, "run_times": ["melt and quench of 2 cells with the learned potential PET-MAD, 64 runs (158 atoms): 2,006 to 5,754 s each on 4 vCPUs (AMD EPYC, Intel Xeon).", "r²SCAN relaxation, 123 runs (158 atoms): 98 to 1,261 s each on 16 vCPUs (AMD EPYC, Intel Xeon).", "HSE06 single point, 4 runs (158 atoms): 378 to 661 s each on 16 vCPUs (AMD EPYC, Intel Xeon)."]}